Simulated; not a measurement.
{"material": "amorphous Ge₀.₅Hf₀.₅O₁.₄₅N₀.₃₆ on GaN", "family": "amorphous insulators on GaN and silicon carbide", "design": {"channel": "GaN", "host": "Hf", "guest": "Ge", "share": 0.5, "nitrogen": 0.2}, "what": "one cell of amorphous Ge₀.₅Hf₀.₅O₁.₄₅N₀.₃₆", "formula": "Hf19Ge19N14O55", "method": "Quenched from the melt with the learned potential PET-MAD, which also gave the vibrations, and relaxed with its cell in r²SCAN (our DFT code). The gap with vibrations is from one snapshot, so its difference from the gap at rest is noisy. A gap is at Γ. It passes over one filled level for every 20 anions, and up to as many empty ones that are spread over fewer than ten atoms. The optical permittivity is from r²SCAN in VASP.", "check_against_measurements": {"summary": "Barriers for holes were compared with 18 photoemission values from three groups, mostly of simple oxides on GaN. A change of insulator within one group's values was 0.63 eV off, against 1.03 eV for predicting no change, but among the metal oxides alone it was hardly better than predicting no change. Barriers for electrons failed the same check (1.6 eV off, no better than no change), and oxynitrides, the interface's own dipole and the other properties are unchecked.", "properties": {"barrier for holes": {"bar": "missed, with an error in a change of 0.63 eV, where 0.5 was allowed and predicting no change gives 1.03", "least_change_taken_as_resolved": "0.65 eV"}}, "failed": {"barrier for electrons": "an error in a change of 1.63 eV, against a bar of 0.50 and 1.60 for predicting no change"}}, "known_limit": "Against 12 measured cases on GaN and SiC, ten of this method's conduction edges were within about 0.8 eV, as often high as low. MgO's was about 3 eV too low, and that of an oxide of Al and Ti 1.5 eV too high. So a change in the barrier for electrons between insulators was no better than predicting none.", "caveats": ["By our own rule, a cell is partly crystallised if its cations' strongest Bragg peak is over half a perfect crystal's. Glassy ones have 0.15 to 0.4 of it, and some lie between.", "The hybrid's gaps of these glasses can miss those of real films by about 2 eV either way. Silica's is 9.9 eV against a measured 8.9 (Afanas'ev and Stesmans, 2000), and MgO's barriers on GaN are 2.3 eV for holes and 0.1 for electrons, against a measured 1.2 and 2.8 (Supardan and colleagues, 2019)."], "quench_ps": 14.1, "partly_crystallised": false, "density_g_cm3": 6.627, "optical_permittivity_zz": 3.881, "gap_ev": {"r2scan": 3.103, "hse06": 4.031, "dielectric_dependent_pbe0": 4.839, "dielectric_dependent_pbe0_with_vibrations": 4.529}, "cations": {"Ge": {"anions_around": 4.158, "median_bond_angstrom": 1.805}, "Hf": {"anions_around": 6.053, "median_bond_angstrom": 2.127}}, "largest_force_left_ev_angstrom": 0.03, "structure_from_learned_potential": {"lattice_angstrom": [[11.313, 0.0, 0.0], [0.0, 11.313, 0.0], [0.0, 0.0, 11.313]], "sites_fractional": [["O", 0.5604, 0.9525, 0.9846], ["O", 0.9428, 0.7011, 0.1619], ["O", 0.6711, 0.7319, 0.0772], ["O", 0.0044, 0.069, 0.529], ["N", 0.331, 0.3341, 0.1094], ["O", 0.2763, 0.5485, 0.9125], ["Hf", 0.3743, 0.0068, 0.5388], ["Hf", 0.0849, 0.6095, 0.2337], ["Hf", 0.5559, 0.5878, 0.1218], ["O", 0.4885, 0.8651, 0.2272], ["Ge", 0.8812, 0.1579, 0.5156], ["O", 0.3312, 0.0519, 0.3764], ["N", 0.3871, 0.6345, 0.2006], ["Hf", 0.8248, 0.6601, 0.0431], ["Hf", 0.4558, 0.5431, 0.852], ["O", 0.4049, 0.8611, 0.6675], ["Ge", 0.4124, 0.3153, 0.5013], ["O", 0.9423, 0.0089, 0.805], ["O", 0.6153, 0.5624, 0.7815], ["O", 0.4817, 0.1518, 0.8666], ["Ge", 0.7797, 0.3902, 0.5543], ["Ge", 0.4534, 0.7223, 0.5985], ["Ge", 0.5743, 0.5153, 0.3952], ["O", 0.0417, 0.42, 0.9976], ["N", 0.3724, 0.6285, 0.7038], ["N", 0.7972, 0.1551, 0.6507], ["Ge", 0.5871, 0.2937, 0.2686], ["O", 0.7447, 0.087, 0.9021], ["O", 0.7566, 0.0977, 0.432], ["N", 0.7292, 0.4863, 0.425], ["Ge", 0.0376, 0.3783, 0.4054], ["O", 0.7418, 0.3057, 0.2349], ["O", 0.3967, 0.3669, 0.8536], ["O", 0.5808, 0.0356, 0.7012], ["Hf", 0.7833, 0.1894, 0.0652], ["N", 0.4332, 0.1787, 0.5896], ["Ge", 0.9719, 0.7088, 0.7601], ["N", 0.2285, 0.203, 0.9095], ["O", 0.5538, 0.2433, 0.4097], ["Ge", 0.2127, 0.7625, 0.4736], ["N", 0.8303, 0.6886, 0.6888], ["O", 0.3101, 0.3597, 0.6242], ["O", 0.8481, 0.9037, 0.0459], ["Hf", 0.3394, 0.2183, 0.7593], ["Hf", 0.9712, 0.4141, 0.8405], ["Ge", 0.5968, 0.0184, 0.8522], ["Ge", 0.8488, 0.1412, 0.7932], ["O", 0.9374, 0.2158, 0.146], ["O", 0.103, 0.9836, 0.0107], ["O", 0.4623, 0.472, 0.4943], ["Hf", 0.6367, 0.9082, 0.1387], ["O", 0.9515, 0.473, 0.2933], ["Ge", 0.7227, 0.8085, 0.6666], ["Hf", 0.3234, 0.4505, 0.2415], ["O", 0.1712, 0.162, 0.1621], ["O", 0.1545, 0.7625, 0.1328], ["O", 0.6559, 0.2849, 0.0065], ["O", 0.1999, 0.5366, 0.1192], ["N", 0.2063, 0.9007, 0.5505], ["O", 0.2427, 0.0765, 0.6869], ["O", 0.6439, 0.3277, 0.5978], ["O", 0.9034, 0.2498, 0.8868], ["Hf", 0.3405, 0.1561, 0.2381], ["Ge", 0.2145, 0.0924, 0.0175], ["O", 0.1387, 0.3798, 0.786], ["O", 0.6065, 0.7313, 0.5921], ["O", 0.0822, 0.2345, 0.3593], ["O", 0.7253, 0.8762, 0.2972], ["Hf", 0.1938, 0.4936, 0.657], ["O", 0.1613, 0.4691, 0.3289], ["Ge", 0.7021, 0.9456, 0.4277], ["Hf", 0.2567, 0.7771, 0.7323], ["O", 0.5575, 0.9881, 0.4766], ["O", 0.0688, 0.8256, 0.7273], ["Hf", 0.0211, 0.8817, 0.1229], ["O", 0.9289, 0.7643, 0.9052], ["N", 0.8907, 0.3092, 0.4644], ["O", 0.5818, 0.6622, 0.3372], ["O", 0.3451, 0.0531, 0.0908], ["Hf", 0.6198, 0.1526, 0.5717], ["O", 0.8364, 0.5427, 0.9054], ["N", 0.3765, 0.7477, 0.4512], ["Ge", 0.797, 0.4489, 0.2824], ["O", 0.0145, 0.9964, 0.253], ["Hf", 0.2125, 0.387, 0.9722], ["O", 0.5283, 0.4621, 0.007], ["O", 0.783, 0.8897, 0.5488], ["O", 0.2563, 0.7946, 0.9003], ["O", 0.1767, 0.6662, 0.5932], ["O", 0.1193, 0.7207, 0.3613], ["Hf", 0.2882, 0.6823, 0.0346], ["Ge", 0.7643, 0.5549, 0.7584], ["Hf", 0.4831, 0.2795, 0.0003], ["Ge", 0.4461, 0.7404, 0.3067], ["O", 0.7516, 0.5364, 0.1586], ["Ge", 0.0366, 0.1499, 0.2379], ["N", 0.844, 0.4361, 0.6932], ["O", 0.4624, 0.6713, 0.9801], ["O", 0.0544, 0.5813, 0.7745], ["O", 0.5094, 0.1969, 0.1766], ["O", 0.336, 0.3068, 0.3611], ["O", 0.084, 0.4365, 0.5408], ["Ge", 0.8444, 0.9055, 0.8884], ["O", 0.7066, 0.0692, 0.1528], ["Hf", 0.093, 0.9915, 0.653], ["N", 0.5273, 0.4432, 0.2556], ["N", 0.7079, 0.8773, 0.8112]]}, "structure_after_r2scan": {"lattice_angstrom": [[11.506, -0.314, -0.058], [-0.314, 11.429, 0.144], [-0.058, 0.144, 11.152]], "sites_fractional": [["O", 0.5587, 0.9427, 0.9803], ["O", 0.9507, 0.6923, 0.1586], ["O", 0.6719, 0.7357, 0.0835], ["O", 0.9942, 0.0707, 0.5274], ["N", 0.33, 0.3346, 0.1087], ["O", 0.2761, 0.5515, 0.9071], ["Hf", 0.3717, 0.0139, 0.5404], ["Hf", 0.0899, 0.5993, 0.2247], ["Hf", 0.56, 0.586, 0.1182], ["O", 0.4825, 0.8589, 0.2239], ["Ge", 0.8777, 0.1602, 0.5203], ["O", 0.3357, 0.0577, 0.3754], ["N", 0.3951, 0.6262, 0.1979], ["Hf", 0.8252, 0.6755, 0.0416], ["Hf", 0.4546, 0.5449, 0.8484], ["O", 0.4037, 0.8635, 0.6613], ["Ge", 0.4074, 0.3185, 0.5076], ["O", 0.9537, 0.0136, 0.8026], ["O", 0.6145, 0.5619, 0.7756], ["O", 0.4442, 0.1663, 0.8681], ["Ge", 0.7888, 0.3943, 0.5547], ["Ge", 0.4498, 0.7269, 0.5958], ["Ge", 0.5825, 0.5135, 0.3979], ["O", 0.0417, 0.4232, 0.0058], ["N", 0.3686, 0.6315, 0.7019], ["N", 0.7988, 0.1573, 0.6582], ["Ge", 0.5877, 0.2967, 0.2697], ["O", 0.7675, 0.065, 0.9119], ["O", 0.7491, 0.1053, 0.4382], ["N", 0.7363, 0.4867, 0.4221], ["Ge", 0.0369, 0.375, 0.4033], ["O", 0.7392, 0.312, 0.2248], ["O", 0.3831, 0.3755, 0.8538], ["O", 0.5821, 0.0515, 0.7246], ["Hf", 0.7779, 0.1923, 0.0657], ["N", 0.4322, 0.1857, 0.5969], ["Ge", 0.9711, 0.7089, 0.755], ["N", 0.2005, 0.2091, 0.9052], ["O", 0.5575, 0.2427, 0.4117], ["Ge", 0.2133, 0.762, 0.4664], ["N", 0.8298, 0.6855, 0.683], ["O", 0.3005, 0.3637, 0.6188], ["O", 0.8614, 0.8836, 0.0522], ["Hf", 0.3234, 0.2227, 0.7636], ["Hf", 0.9683, 0.4235, 0.8483], ["Ge", 0.6275, 0.9831, 0.8513], ["Ge", 0.8606, 0.1413, 0.7985], ["O", 0.93, 0.1921, 0.1536], ["O", 0.103, 0.9758, 0.0135], ["O", 0.4735, 0.4681, 0.5012], ["Hf", 0.6315, 0.9028, 0.1435], ["O", 0.9525, 0.4692, 0.2868], ["Ge", 0.7276, 0.8002, 0.6647], ["Hf", 0.3244, 0.4477, 0.2403], ["O", 0.1668, 0.1618, 0.1637], ["O", 0.1637, 0.754, 0.1273], ["O", 0.6527, 0.2712, 0.9842], ["O", 0.2069, 0.5332, 0.1158], ["N", 0.2061, 0.9011, 0.5371], ["O", 0.2391, 0.0729, 0.6819], ["O", 0.6533, 0.3308, 0.6013], ["O", 0.9, 0.2537, 0.8951], ["Hf", 0.3388, 0.1628, 0.2334], ["Ge", 0.2044, 0.0975, 0.0157], ["O", 0.1266, 0.3884, 0.7875], ["O", 0.601, 0.7393, 0.593], ["O", 0.0761, 0.232, 0.3625], ["O", 0.7089, 0.8842, 0.309], ["Hf", 0.1935, 0.4959, 0.6567], ["O", 0.1608, 0.4607, 0.3229], ["Ge", 0.6901, 0.9557, 0.4377], ["Hf", 0.2557, 0.7783, 0.7284], ["O", 0.5513, 0.9938, 0.4905], ["O", 0.071, 0.8263, 0.7192], ["Hf", 0.0346, 0.8699, 0.1341], ["O", 0.9348, 0.7673, 0.8988], ["N", 0.8926, 0.3115, 0.4682], ["O", 0.5821, 0.6625, 0.3474], ["O", 0.3369, 0.0648, 0.0859], ["Hf", 0.6178, 0.162, 0.5807], ["O", 0.8336, 0.5505, 0.9099], ["N", 0.3734, 0.7422, 0.4475], ["Ge", 0.7989, 0.4536, 0.2774], ["O", 0.0261, 0.9852, 0.2616], ["Hf", 0.2092, 0.3889, 0.973], ["O", 0.5372, 0.4628, 0.0017], ["O", 0.7784, 0.8997, 0.5539], ["O", 0.2621, 0.7951, 0.8966], ["O", 0.1743, 0.6676, 0.5915], ["O", 0.1218, 0.7125, 0.3533], ["Hf", 0.2954, 0.6803, 0.0305], ["Ge", 0.7618, 0.5511, 0.7609], ["Hf", 0.4828, 0.2809, 0.9934], ["Ge", 0.4485, 0.7303, 0.3072], ["O", 0.751, 0.5444, 0.1574], ["Ge", 0.0363, 0.1397, 0.2439], ["N", 0.8451, 0.4413, 0.6981], ["O", 0.4671, 0.6689, 0.9757], ["O", 0.0531, 0.5885, 0.7784], ["O", 0.5079, 0.2039, 0.1729], ["O", 0.3371, 0.3069, 0.3631], ["O", 0.0841, 0.4416, 0.5372], ["Ge", 0.8628, 0.9084, 0.8921], ["O", 0.698, 0.0657, 0.1469], ["Hf", 0.0941, 0.9873, 0.6371], ["N", 0.5315, 0.4436, 0.2574], ["N", 0.7247, 0.8646, 0.8137]]}, "run_times": ["r²SCAN and HSE06 on the channel's crystal in our DFT code (4 atoms): 11 s on 16 vCPUs (Intel Xeon).", "melt, quench and vibrations of the glass with PET-MAD, 6 runs (107 atoms): 1,203 to 3,453 s each on 4 vCPUs (AMD EPYC, Intel Xeon).", "r²SCAN relaxation of the glass in our DFT code, 6 runs (107 atoms): 319 to 1,498 s each on 16 vCPUs (Intel Xeon).", "levels of the glass in our DFT code, once with HSE06 and twice with dielectric-dependent PBE0, 6 runs (107 atoms): 570 to 1,308 s each on 16 vCPUs (Intel Xeon).", "melt and quench of the insulator on the channel with PET-MAD, 10 runs (289 atoms): 1,263 to 2,540 s each on 16 vCPUs (AMD EPYC).", "r²SCAN relaxation of the stack in our DFT code, 10 runs (379 atoms): 479 to 1,422 s each on 16 vCPUs (Intel Xeon)."]}